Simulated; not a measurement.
{"formula": "CoNiPdPt", "space_group": "I-4m2", "property": "relaxed structure and formation energy", "method": {"name": "r²SCAN", "program": "dft", "known_error": "On magnetic metals in our tests, it missed measured formation enthalpies by 0.08 eV per atom and volumes by 2% on average. Its competing phases and elements may have used any of our builds. Put on one zero, their energies agreed within 0.13 meV per atom in nine of ten, but about one magnetic run in fifty ended in another state."}, "notes": ["A learned potential took the relaxation's first steps, and DFT finished it. No distortion of lower symmetry was looked for, except any that an order of spins or orbitals brings, so the crystal may be unstable against one.", "The values with spin–orbit coupling rest on a further run, with no atom moved and the spins started along c. All the others leave it out.", "The hull is built from a list of measured and predicted phases of these elements, in the same method. Most of those were relaxed by a learned potential and then loosely by DFT, which in a few left the potential's cell as it was.", "In our tests the cohesive energies of 22 transition metals missed by 0.4 eV per atom on average, and a compound carries its elements' errors in proportion.", "The states at the Fermi level are averaged over about 0.1 eV.", "Our list of phases has no other structure of this formula, so none was compared.", "r²SCAN puts the magnetic metals Cr, Fe and Co too low in energy beside many of their compounds, so one that has been made can seem unstable, most of all where that element is among its competing phases. In our tests, the formation energies of CoSb, Co₂P, Zr₂Co, HfCo₂, FeGe, FeSi and Cr₃Si lay about 0.1 to 0.2 eV per atom above measured ones, but those of Pt's alloys with Cr or Fe (CrPt₃, FePt, FePt₃ and Fe₃Pt) lay about as far below.", "r²SCAN can give a metal moments that are too large, or that the real one lacks, and can choose the wrong order."], "structure": {"cell": {"a": 3.893, "c": 6.981}, "sites": [["Co", "2a", 0, 0, 0], ["Ni", "2b", 0, 0, 0.5], ["Pd", "2c", 0, 0.5, 0.25], ["Pt", "2d", 0, 0.5, 0.75]], "relaxed_in": "r²SCAN", "before_relaxation": {"source": "a calculated one from the Alexandria database", "space_group": "I-4m2", "cell": {"a": 3.832, "c": 7.319}, "sites": [["Co", "2a", 0, 0, 0], ["Ni", "2b", 0, 0, 0.5], ["Pd", "2c", 0, 0.5, 0.25], ["Pt", "2d", 0, 0.5, 0.75]]}}, "values": {"formation_energy_eV_per_atom": -0.07, "energy_above_hull_meV_per_atom": 25, "cohesive_energy_eV_per_atom": 4.86, "band_gap_eV": 0.0, "states_at_fermi_level_per_eV_per_atom": 0.74, "unenhanced_sommerfeld_coefficient_mJ_per_K2_per_mol_of_atoms": 1.75, "density_g_per_cm3": 13.16, "volume_Å3_per_atom": 13.22, "magnetic_order": "ferromagnetic", "kind_of_order_is_decided_in_this_method": true, "net_moment_μB_per_formula_unit": 3.86, "formation_energy_with_spin_orbit_eV_per_atom": -0.064, "band_gap_with_spin_orbit_eV": 0.0, "states_at_fermi_level_with_spin_orbit_per_eV_per_atom": 0.82, "dimensions_of_bonding": 3, "is_polar": false, "nearest_neighbours_Å": {"Co–Pd": 2.61, "Co–Pt": 2.61, "Ni–Pd": 2.61}, "neighbours": {"Co": "4 Pd at 2.61 Å, 4 Pt at 2.61 Å and 4 Ni at 2.75 Å [cuboctahedron]", "Ni": "4 Pd at 2.61 Å, 4 Pt at 2.61 Å and 4 Co at 2.75 Å [cuboctahedron]", "Pd": "4 Co at 2.61 Å, 4 Ni at 2.61 Å and 4 Pt at 2.75 Å [cuboctahedron]", "Pt": "4 Co at 2.61 Å, 4 Ni at 2.61 Å and 4 Pd at 2.75 Å [cuboctahedron]"}, "shortest_distances_of_other_pairs_Å": {"Co–Co": 3.89, "Ni–Ni": 3.89, "Pd–Pd": 3.89, "Pt–Pt": 3.89}, "lowest_mixture_of_other_formulas": [{"formula": "Co2NiPt", "space_group": "Cmcm", "share_of_atoms": 0.5, "formation_energy_eV_per_atom": -0.117, "structure_is_from": "our own calculations"}, {"formula": "NiPd2Pt", "space_group": "P4mm", "share_of_atoms": 0.5, "formation_energy_eV_per_atom": -0.073, "structure_is_by_analogy": true}], "energy_above_that_mixture_meV_per_atom": 25}, "notes_on_the_results": {"notes": ["The formation energy is relative to ferromagnetic fcc Co (lower in r²SCAN than its usual form), ferromagnetic fcc Ni, fcc Pd (ferromagnetic in r²SCAN, unlike the real metal; the moments lower that metal by about 10 meV per Pd atom) and fcc Pt."]}, "run_times": {"relaxation_and_ground_state": ["The learned potential PET-OMat, first guess at the structure, which DFT may not use (4 atoms): 6 s on 4 vCPUs (AMD EPYC).", "r²SCAN single point, 15 runs: from 7 s (4 atoms, 200 k-points, spin-polarised) to 77 s (16 atoms, 200 k-points, spin-polarised, light settings) on 4 vCPUs, summing to 6.9 min.", "r²SCAN single point, 2 runs (spin-polarised): 31 s (8 atoms, 810 k-points) and 49 s (16 atoms, 216 k-points, light settings) on 16 vCPUs (AMD EPYC).", "r²SCAN relaxation (4 atoms, 800 k-points, spin-polarised, 6 steps): 34 s on 4 vCPUs (AMD EPYC).", "r²SCAN relaxation, 4 runs (spin-polarised): from 21 s (8 atoms, 384 k-points, 7 steps) to 31 s (8 atoms, 810 k-points, 5 steps) on 16 vCPUs (AMD EPYC), summing to 1.8 min.", "r²SCAN single point with band energies (4 atoms, 3,888 k-points, bands at 336 k-points, spin-polarised): 25 s on 16 vCPUs (AMD EPYC).", "r²SCAN single point with density of states (4 atoms, 15×15×15 k-mesh, spin-polarised): 20 s on 16 vCPUs (AMD EPYC).", "r²SCAN+SOC single point with density of states (4 atoms, 15×15×15 k-mesh): 54 s on 16 vCPUs (AMD EPYC).", "Together these used 1.8 vCPU-hours."]}}